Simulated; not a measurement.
{"formula": "SrCuSn2", "space_group": "Cmcm", "property": "Mössbauer parameters", "of": {"nucleus": "119Sn"}, "method": {"name": "r²SCAN", "program": "dft", "known_error": "In our tests its isomer shifts missed 27 measured ones by 0.12 mm/s on average, and its splittings were typically a quarter off, and too large for tin(II)."}, "notes": ["The parameters are for atoms at rest. The splitting has the sign of eQVzz, for the excited nucleus's tabulated quadrupole moment Q of −132 mb (Stone, IAEA, INDC(NDS)-0833, 2021). A site's number counts its element's sites in the structure's order.", "The isomer shift is against CaSnO₃ or SnO₂, from the density at the nucleus by a straight line that is fitted to measured shifts. How well it ranks similar crystals hasn't been tested.", "Spin–orbit coupling is left out, which can move the gradients at and beside Sn. In our tests it moved some heavy elements' by next to nothing, and Bi's in Bi₂Se₃ by over half."], "structure": {"cell": {"a": 4.619, "b": 19.368, "c": 4.556}, "sites": [["Sr", "4c", 0, 0.1082, 0.25], ["Cu", "4c", 0, 0.3241, 0.25], ["Sn", "4c", 0, 0.4567, 0.25], ["Sn", "4c", 0, 0.75, 0.25]], "relaxed_in": "r²SCAN", "starting_structure": "a measured one from the Crystallography Open Database"}, "values": {"sites": {"Sn1": {"isomer_shift_mm_per_s": 1.93, "quadrupole_splitting_mm_per_s": -0.74, "Vzz_1e21_V_per_m2": 8.87, "asymmetry": 0.14, "Vzz_axis": "along c"}, "Sn2": {"isomer_shift_mm_per_s": 2.05, "quadrupole_splitting_mm_per_s": 1.54, "Vzz_1e21_V_per_m2": -18.5, "asymmetry": 0.14, "Vzz_axis": "along b"}}, "mean_isomer_shift_mm_per_s": 1.99}, "ground_state": {"method": "r²SCAN", "program": "dft", "energy_above_hull_meV_per_atom": 0, "magnetic_order": "none"}, "notes_on_the_results": {"notes": ["By Löwdin's projections, Sn1's valence shell holds 1.34 s and 2.94 p electrons, of which the p orbital along the axis of Vzz holds 0.85 electrons, and the two across it 1.04 each on average; Sn2's valence shell holds 1.47 s and 2.93 p electrons, of which the p orbital along the axis of Vzz holds 1.17 electrons, and the two across it 0.88 each on average. These counts move charge from anions to cations, so they compare only between sites with like neighbours, and to about 0.03 electron. They can explain a change of tens of percent in a gradient, but no smaller one. In a few test crystals an s electron was worth about +3.6 mm/s of shift, and a p electron −0.4."]}, "run_times": {"this_property": ["r²SCAN single point with electric field gradients, 2 runs (8 atoms): 7 s (896 k-points) and 11 s (1,872 k-points) on 16 vCPUs (AMD EPYC).", "r²SCAN single point (8 atoms, 448 k-points): 16 s on 4 vCPUs (AMD EPYC).", "Together these used 5.9 vCPU-minutes."]}}